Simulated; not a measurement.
{"formula": "RuSe2", "space_group": "Pa-3", "property": "point defect", "of": {"defect": "O on Se's site"}, "method": {"name": "r²SCAN supercell at one k-point, searched from several starting structures in PBEsol, corrected for its size, and set against HSE06's band edges", "program": "VASP 6.6.1, with our DFT code for the band edges and the permittivity, and pydefect 0.10.1 for the correction"}, "notes": ["O₂ is taken as no richer than at 1000 K and 1 bar, and all else is at 0 K."], "caution": "Some of these results are doubtful; see the notes after them.", "values": {"host_band_gap_eV": 1.26, "stable_charges": [4, 3, 0], "further_charges_may_be_stable": true, "transition_levels": [{"charges": "+4/+3", "above_valence_band_eV": 0.14, "below_conduction_band_eV": 1.11}, {"charges": "+3/0", "above_valence_band_eV": 0.38, "below_conduction_band_eV": 0.88}], "formation_energy_with_fermi_level_at_valence_band_top_eV": {"+4": 0.59, "+3": 0.73, "+1": 1.52, "0": 1.88}, "formation_energy_with_fermi_level_in_mid_gap_eV": 1.88, "growth_for_these_energies": {"favours_the_defect": "most", "chemical_potentials_from_elements_at_0_K_eV": {"O": -1.79, "Se": -0.79}, "in_equilibrium_with": ["solid RuO₂ from the Materials Project"]}, "unpaired_electrons": {"+4": 0, "+3": 1, "0": 0}, "capture_of_a_carrier": {"charge_before": 1, "captures": "electron", "zero_phonon_line_eV": 0.9, "relaxation_energy_eV": 0.58, "mean_phonon_energy_meV": 24, "huang_rhys_factor": 24.0, "classical_barrier_to_nonradiative_capture_eV": 0.04, "emission_peak_if_radiative_eV": null, "emission_width_at_300_K_eV": null}}, "structure": {"cell": {"a": 5.971}, "sites": [["Ru", "4a", 0, 0, 0], ["Se", "8c", 0.3803, 0.3803, 0.3803]], "relaxed_in": "r²SCAN", "starting_structure": "a measured one from the Crystallography Open Database"}, "ground_state": {"method": "r²SCAN", "program": "our DFT code", "energy_above_hull_meV_per_atom": 0, "magnetic_order": "none"}, "notes_on_the_results": {"notes": ["Charges from +4 to −2 were calculated, in a supercell of 48 atoms whose images lie 10.3 Å apart. There, at one mean-value k-point, away from Γ, VASP relaxed 24 defect structures with PBEsol, and then, with r²SCAN, the best at each charge that the defect held. A relaxation stops, often at its first step in the second functional, once it is predicted to gain under 4 meV more in the first or 8 meV in the second, and that gain is counted. One that runs out of steps may have up to 50 meV left. The size correction (after Kumagai and Oba) uses a static permittivity of 21.", "Aligned by the mean electrostatic potential, HSE06's valence-band top lies 0.56 eV below r²SCAN's, and its conduction-band bottom 0.21 eV above r²SCAN's, whose gap is 0.49 eV with the supercell's settings. Unless it is said below, a deep level stays put while those edges move, so its depth changes by that edge's shift.", "The level (+3/0) takes more than one electron at once (negative U), and there the charge +2 lies 0.65 eV higher and +1 lies 0.02 eV higher.", "At a charge of 0, it has 1 Se at 1.94 Å and 3 Ru at 2.48 to 2.57 Å, where Se had 1 Se at 2.48 Å and 3 Ru at 2.49 Å, and lies 0.3 Å off the site. At a charge of +3, with one unpaired electron and 70% of the atoms' spin on two Ru and one O, it has 2 Ru at 1.94 Å, where Se had 1 Se at 2.48 Å and 3 Ru at 2.49 Å (of which 1 Ru is now 3.22 Å away and 1 Se is now 2.86 Å away), and lies 0.7 Å off the site. At a charge of +4, it has 2 Ru at 1.89 Å, where Se had 1 Se at 2.48 Å and 3 Ru at 2.49 Å (of which 1 Ru is now 3.23 Å away and 1 Se is now 2.99 Å away), and lies 0.8 Å off the site.", "At a charge of +1 the defect can capture an electron from the conduction-band bottom, which frees 0.90 eV. The atoms then move, by 3.3 amu^½ Å in mass-weighted distance, and give 0.58 eV to phonons, so the emission peaks at 0.32 eV. Of that relaxation, 0.02 eV is the correction for the cell's size, mostly for the ions' polarisation beyond it. The motion and its forces are only those within the cell. By the forces that set off that motion, the phonons' mean energy is 24 meV, and so the Huang–Rhys factor is 24. That makes the band 0.28 eV wide at half its height in the cold, and 0.42 eV at 300 K. The two states' parabolas cross 0.04 eV up, which is the classical barrier to capture without light. Any error in HSE06's gap passes into these energies. This capture is at the level (+1/0), 0.36 eV above the valence-band top and 0.90 eV below the conduction-band bottom. That isn't among the levels above, since the state at a charge of +1 misses being stable by 0.02 eV where it comes nearest. In that state, with one unpaired electron and 60% of the atoms' spin on one Ru, it has 2 Ru at 2.05 to 2.31 Å and 1 Se at 2.31 Å, where Se had 1 Se at 2.48 Å and 3 Ru at 2.49 Å (of which 1 Ru is now 3.01 Å away), and lies 0.5 Å off the site. Stiff modes rule the phonons' mean energy, so the Huang–Rhys factor is a lower bound. By these energies so much of what the capture frees goes to phonons that it would hardly give light, so its peak and width are only for information. In our tests in GaN, this method's emission peaks were 0.15 to 0.9 eV too low.", "That near the valence-band top, and at so high a charge, (+4/+3) may not lie in the gap at all, given the error of the correction for the cell's size.", "These numbers aren't settled, and are only for information. With the Fermi level at the valence-band top, the formation energy came out at 1.76 eV at a charge of +2.", "The level (+4/+3) lies inside r²SCAN's own valence band, and would leave the gap if it moved with that edge to HSE06's. The level (+3/0) lies inside r²SCAN's own valence band, and would leave the gap if it moved with that edge to HSE06's. An electron that might trap itself beside it wasn't sought. Only the nearest neighbours are listed, so longer bonds may be left out.", "The remaining notes are on the crystal's structure and ground state.", "At its size, the gap in r²SCAN is typically 20 to 40% too narrow, by our tests, and can be under half the real one."], "on_the_method": {"known_error": "This sort of defect wasn't checked systematically, but donors' levels deeper than 0.1 eV were 0.4 eV from measured ones on average, and anion vacancies' 0.6 eV; formation energies were 0.5 eV off for Schottky and Frenkel pairs, nearly all in halides, and a like calculation of neutral oxygen vacancies was 0.8 eV off."}}, "run_times": {"this_property": ["Our DFT code, r²SCAN single point (12 atoms, 54 k-points): 4 s on 4 vCPUs (AMD EPYC).", "Our DFT code, HSE06 single point (12 atoms, 5×5×5 k-mesh): 40 s on 16 vCPUs (Intel Xeon).", "Our DFT code, r²SCAN single point with band energies (12 atoms, 5×5×5 k-mesh, bands at 4 k-points): 4 s on 4 vCPUs (AMD EPYC).", "Our DFT code, r²SCAN DFPT Γ-point phonons, permittivity and Born charges with their ground state (12 atoms, 108 k-points, further k-points of its own for the field's response): 57 s on 16 vCPUs (AMD EPYC).", "pydefect, finite-size charge corrections, 26 runs: 1 to 2 s each on 4 vCPUs (AMD EPYC), summing to 27 s.", "Its runs, timed or not, include those on the perfect crystal, and any on an element, but not those behind its hull of competing phases."]}}